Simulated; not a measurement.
{"formula": "Nb2PdPt", "space_group": "Cmmm", "property": "electric field gradients and quadrupole couplings", "method": {"name": "r²SCAN", "program": "our DFT code", "known_error": "These runs use's own PAW data, which differ from the ground state's."}, "notes": ["The gradients are for atoms at rest. Vzz is the tensor's principal value of largest size. A coupling is the size of eQVzz/h, for the isotope's tabulated quadrupole moment Q (Stone, IAEA, INDC(NDS)-0833, 2021).", "Spin–orbit coupling is left out, which can move the gradients at and beside Pt. In our tests it moved some heavy elements' by next to nothing, and Bi's in Bi₂Se₃ by over half.", "We haven't compared a gradient at Pt with measurement, so the known error doesn't cover it."], "caution": "Some of these results are doubtful; see the notes after them.", "structure": {"cell": {"a": 5.612, "b": 8.203, "c": 2.802}, "sites": [["Nb", "4e", 0.25, 0.25, 0], ["Pd", "2c", 0.5, 0, 0.5], ["Pt", "2d", 0, 0, 0.5]], "relaxed_in": "r²SCAN", "starting_structure": "a calculated one from the Alexandria database"}, "values": {"sites": {"Nb": {"Vzz_1e21_V_per_m2": 2.35, "asymmetry": 0.98, "isotope": "93Nb", "quadrupole_coupling_size_MHz": 18.2, "highest_NQR_line_MHz": 2.78}, "Pd": {"Vzz_1e21_V_per_m2": -2.45, "asymmetry": 0.3, "isotope": "105Pd", "quadrupole_coupling_size_MHz": 39.1, "highest_NQR_line_MHz": 11.5}, "Pt": {"Vzz_1e21_V_per_m2": -9.69, "asymmetry": 0.33, "Vzz_axis": "along b"}}}, "ground_state": {"method": "r²SCAN", "program": "our DFT code", "energy_above_hull_meV_per_atom": 31, "magnetic_order": "none"}, "notes_on_the_results": {"notes": ["By Löwdin's projections in our DFT code, Pt's d orbitals hold 8.83 electrons, and dxy + dx²−y² − (dxz + dyz)/2 − dz² is +0.05, with z along the axis of Vzz. These counts move charge from anions to cations, so they compare only between sites with like neighbours, and to about 0.03 electron. A positive imbalance makes Vzz more positive, but uneven p orbitals, which aren't counted, often outweigh it.", "The gradient at Pd and Pt is what is left of large parts that cancel. In our repeats of gradients over 0.3 × 10²¹ V/m² that passed our other checks, our DFT code's and VASP's sizes differed by over a quarter at 3 of 36 sites of Pd.", "At Nb and Pd, a coarser mesh of k-points may change the gradient by up to a quarter, or by 0.04 × 10²¹ V/m² where it is small.", "Where the asymmetry is near 1, Vzz's sign and axis say little."]}, "run_times": {"this_property": ["Our DFT code, r²SCAN single point with electric field gradients (4 atoms, 16,000 k-points): 2.5 min on 4 vCPUs (Intel Xeon).", "Our DFT code, r²SCAN single point with electric field gradients on a coarser k-mesh as a check (4 atoms, 6,000 k-points): 37 s on 4 vCPUs (Intel Xeon).", "Our DFT code, r²SCAN single point (4 atoms, 3,072 k-points): 34 s on 4 vCPUs (AMD EPYC).", "Together these used 15 vCPU-minutes."]}}